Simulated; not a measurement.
{"formula": "ZnB2O4", "space_group": "C2/c", "property": "spin–orbit splittings at the band edges", "method": {"name": "r²SCAN with spin–orbit coupling", "program": "dft", "known_error": "In our tests on 11 semiconductors with no atom heavier than tellurium, r²SCAN's split-off energies were typically 5% under the measured ones (in Carrier and Wei, arXiv:cond-mat/0403409), while its gaps are usually too narrow, and its spin splittings have had only one test against measurement (Sakano et al., arXiv:1205.3005)."}, "notes": ["The bands, and so the gap, were made self-consistent with spin–orbit coupling, with no atom moved.", "The crystal has an inversion, which with time reversal keeps every level twofold, so no band's spins are split.", "Coordinates of k are in the reciprocal axes of the conventional cell.", "The remaining notes are on the crystal's structure and ground state.", "The gap in r²SCAN is typically 20 to 30% too narrow, by our tests."], "structure": {"cell": {"a": 9.25, "b": 5.736, "c": 4.398, "beta": 106.01}, "sites": [["Zn", "4e", 0, 0.1822, 0.25], ["B", "8f", 0.19, 0.3914, 0.8811], ["O", "8f", 0.1427, 0.4159, 0.5423], ["O", "8f", 0.1435, 0.1575, 0.9827]], "relaxed_in": "r²SCAN", "starting_structure": "a calculated one from the Open Quantum Materials Database"}, "values": {"r²SCAN_gap_without_the_coupling_eV": 5.19, "r²SCAN_gap_with_the_coupling_eV": 5.19, "valence_top_at": "near k = (0.25, 0.33, −0.46)", "conduction_bottom_at": "Γ", "valence_spin_splitting_meV": 0, "valence_spin_splitting_coefficient_α_eV_Å": 0, "conduction_spin_splitting_meV": 0, "conduction_spin_splitting_coefficient_α_eV_Å": 0}, "ground_state": {"method": "r²SCAN", "program": "dft", "energy_above_hull_meV_per_atom": 62, "magnetic_order": "none"}, "notes_on_the_results": {"notes": ["Without the coupling, neither edge is a threefold level that lies clear of the other bands, so no split-off energy is given."]}, "run_times": {"this_property": ["r²SCAN+SOC single point with band energies (14 atoms, 96 k-points, with a search for the band edges over many further k-points): 7 s on 16 vCPUs (AMD EPYC)."]}}